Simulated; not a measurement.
{"formula": "NbRu3Al2", "space_group": "P4/mmm", "property": "Bader charges", "method": {"name": "r²SCAN, with Bader's analysis of the density", "program": "our DFT code", "known_error": "In our tests on over 100 crystals, our DFT code's and VASP's mean charges of an element differed by 0.01 e in the median, and by about 0.3 e at most, in perchlorates, where our DFT code's match a calculation with all the electrons."}, "notes": ["Sites are numbered by element in the order of the structure's list, and are given only where an element's atoms differ by 0.05 e or more.", "A Bader charge is not an oxidation state: in a salt it's usually smaller, and in an alloy it also counts how the atoms share the space.", "Our own script averages the atoms' charges, and gives any maximum of the density on a bond between two like atoms of a non-metal or metalloid to those atoms.", "Electrons between the atoms, as in an electride, count as an atom's unless the density has a maximum there."], "values": {"mean_charges_e": {"Nb": 1.32, "Ru": -1.73, "Al": 1.93}, "charges_of_unlike_sites_e": {"Ru1": -2.27, "Ru2": -1.46}, "mean_basin_volumes_Å3": {"Nb": 12.0, "Ru": 20.6, "Al": 5.7}}, "structure": {"cell": {"a": 3.075, "c": 9.008}, "sites": [["Nb", "1a", 0, 0, 0], ["Ru", "1d", 0.5, 0.5, 0.5], ["Ru", "2h", 0.5, 0.5, 0.1707], ["Al", "2g", 0, 0, 0.3442]], "relaxed_in": "r²SCAN", "starting_structure": "a calculated one from the Alexandria database"}, "ground_state": {"method": "r²SCAN", "program": "our DFT code", "energy_above_hull_meV_per_atom": 63, "magnetic_order": "none"}, "run_times": {"this_property": ["Our DFT code, r²SCAN single point with Bader charges (6 atoms, 1,014 k-points): 15 s on 4 vCPUs (AMD EPYC)."]}}